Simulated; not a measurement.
{"formula": "ScMgZr", "space_group": "I4mm", "property": "relaxed structure and formation energy", "method": {"name": "r²SCAN", "program": "dft", "known_error": "On alloys and other crystals with few anions or none in our tests, it missed measured formation enthalpies by 0.05 eV per atom and volumes by 1.5% on average. Its competing phases and elements may have used any of our builds. Put on one zero, their energies agreed within 0.13 meV per atom in nine of ten, but about one magnetic run in fifty ended in another state."}, "notes": ["A learned potential took the relaxation's first steps, and DFT finished it. No distortion of lower symmetry was looked for, except any that an order of spins or orbitals brings, so the crystal may be unstable against one.", "The hull is built from a list of measured and predicted phases of these elements, in the same method. Most of those were relaxed by a learned potential and then loosely by DFT, which in a few left the potential's cell as it was.", "In our tests the cohesive energies of 22 transition metals missed by 0.4 eV per atom on average, and a compound carries its elements' errors in proportion.", "The states at the Fermi level are averaged over about 0.1 eV.", "The formation energy is relative to hcp Sc (ferromagnetic in r²SCAN, unlike the real metal; the moments lower that metal by about 40 meV per Sc atom), hcp Mg and ω-Zr (lower in r²SCAN than its usual form).", "Our list of phases has no other structure of this formula, so none was compared."], "values": {"formation_energy_eV_per_atom": -0.034, "energy_above_hull_meV_per_atom": 8, "cohesive_energy_eV_per_atom": 3.84, "band_gap_eV": 0.0, "states_at_fermi_level_per_eV_per_atom": 0.75, "unenhanced_sommerfeld_coefficient_mJ_per_K2_per_mol_of_atoms": 1.77, "density_g_per_cm3": 3.79, "volume_Å3_per_atom": 23.46, "magnetic_order": "none", "dimensions_of_bonding": 3, "is_polar": true, "nearest_neighbours_Å": {"Sc–Zr": 3.12, "Mg–Zr": 3.21}, "neighbours": {"Sc": "4 Zr at 3.12 Å, 4 Mg at 3.25 Å and 4 Sc at 3.25 Å [cuboctahedron]", "Mg": "4 Zr at 3.21 Å, 4 Sc at 3.25 Å and 4 Mg at 3.25 Å [cuboctahedron]", "Zr": "4 Sc at 3.12 Å, 4 Mg at 3.21 Å and 4 Zr at 3.25 Å [cuboctahedron]"}, "lowest_mixture_of_other_formulas": [{"formula": "ScMg2Zr", "space_group": "P4mm", "share_of_atoms": 0.464, "formation_energy_eV_per_atom": -0.057, "structure_is_from": "Alexandria"}, {"formula": "Sc2MgZr", "space_group": "P4/mmm", "share_of_atoms": 0.406, "formation_energy_eV_per_atom": -0.032, "structure_is_from": "OQMD"}, {"formula": "ScZr8", "space_group": "P6/mmm", "share_of_atoms": 0.13, "formation_energy_eV_per_atom": -0.02, "structure_is_by_analogy": true}], "energy_above_that_mixture_meV_per_atom": 8}, "structure": {"cell": {"a": 3.255, "c": 13.287}, "sites": [["Sc", "2a", 0, 0, 0], ["Mg", "2a", 0, 0, 0.3269], ["Zr", "2a", 0, 0, 0.6585]], "relaxed_in": "r²SCAN", "before_relaxation": {"source": "a calculated one from the Alexandria database", "space_group": "I4mm", "cell": {"a": 3.236, "c": 13.376}, "sites": [["Sc", "2a", 0, 0, 0], ["Mg", "2a", 0, 0, 0.3266], ["Zr", "2a", 0, 0, 0.6583]]}}, "notes_on_the_results": {"notes": ["The relaxed crystal is itself among the listed phases, one from Alexandria.", "No lower state came from starting with parallel or opposed spins."]}, "run_times": {"relaxation_and_ground_state": ["The learned potential PET-MAD, first guess at the structure, which DFT may not use (3 atoms): 10 s on 4 vCPUs (Intel Xeon).", "r²SCAN single point, 9 runs: from 5 s (3 atoms, 512 k-points, light settings) to 26 s (6 atoms, 288 k-points, spin-polarised, light settings) on 4 vCPUs (AMD EPYC), summing to 1.7 min.", "r²SCAN relaxation (3 atoms, 512 k-points, 5 steps): 9 s on 4 vCPUs (AMD EPYC).", "r²SCAN relaxation (3 atoms, 3,087 k-points, 5 steps): 12 s on 16 vCPUs (AMD EPYC).", "r²SCAN single point with band energies (3 atoms, 576 k-points, bands at 283 k-points): 10 s on 4 vCPUs (AMD EPYC).", "Together these used 12 vCPU-minutes."]}}